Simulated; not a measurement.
{"title": "Infrared bands before and after a step. PH₃(g) → PH₂* + H*, at an adatom and the nearest rest atom (bare Si and bare Si) on Si(111)-2×2 with adatoms", "sort": "dissociative adsorption", "process": "epitaxy on Si from the vapour, or its doping, pretreatment or contamination", "equation": "PH₃(g) → PH₂* + H*", "surface": "Si(111)-2×2 with adatoms: one adatom over a second-layer atom (the T4 site) and one rest atom in each 2×2 unit, as a model of the clean face's larger reconstruction. It is clean. The site is an adatom and the nearest rest atom (Si and Si), which are bare. In the equation, * marks a group on the surface.", "molecules": ["phosphine"], "series": [{"series": "dissociative adsorption, as the face changes (reaction: PH₃(g) → PH₂* + H*; crystal: Si; cover of the other sites: none)", "what_changes": "the face", "here": "(111)-2×2 with adatoms, at an adatom and the nearest rest atom (bare Si and bare Si)"}, {"series": "dissociative adsorption, as the reaction changes (crystal: Si; face: (111)-2×2 with adatoms; cover of the other sites: none; at an adatom and the nearest rest atom (bare Si and bare Si))", "what_changes": "the reaction", "here": "PH₃(g) → PH₂* + H*"}, {"series": "dissociative adsorption, as the crystal changes (reaction: PH₃(g) → PH₂* + H*; face: (111)-2×2 with adatoms; cover of the other sites: none; site: an adatom and the nearest rest atom)", "what_changes": "the crystal", "here": "Si, at an adatom and the nearest rest atom (bare Si and bare Si)"}], "method": {"structures": "The slab has 8 atomic layers, and was built at the bulk's r²SCAN+rVV10 lattice constants. Its lowest two layers are held, as is the underside's ending of H. The top's reconstruction and cover were chosen, and weren't tested against others. A learned potential (or in a few steps a rule) proposed the step's product, and r²SCAN+rVV10 in our DFT code relaxed it and the surface before the step. Lower forms may exist. The periodic cell is 13.31 by 13.31 Å at 60°, with about 10 Å of vacuum along z. For this record each method relaxed all but the 36 held atoms again, in that same cell, by our quasi-Newton optimiser on VASP's forces, to 0.015 eV/Å unless a doubt says otherwise.", "dft": "Plane-wave PAW DFT in VASP 6.6.1, with a cutoff of 520 eV, a 2×2 mesh of k-points shifted from Γ by 0.5 and 0.5 of a step, Gaussian smearing of 0.02 eV, a dipole correction, and no spin unless a note says so. A value is r²SCAN+rVV10's unless it names another method.", "vibrations": "Each method's force constants are from central differences of its forces, at ±0.03 Å, or ±0.015 Å for an H on C, N, O, F or another H. Only the atoms whose positions are listed move: the added and the reacting groups, some other groups whose bond to H the step stretches, shortens or turns, and some of the atoms that hold them. The others are held in place, and atoms that a translation of the slab relates share their constants.", "bands": "A band gathers nearby modes with one assignment, and gives their summed intensity and their mean wavenumber, weighted by the intensities of r²SCAN+rVV10's modes. Another method's modes, and those with every moving H replaced by D, are matched by overlap, and left out where that is poor. Modes under 300 cm⁻¹ aren't given, nor the slab's own, nor most that are dark because like groups move out of phase. A band's coupling is the kinetic energy that the held neighbours would have as free masses, as a share of its own. It's stated from 4%, where the band is less sure, and the band is left out from 8%, or from 30% for a ligand's own motion. Some that are given still lie among the slab's own phonons, and would mix with them.", "assignments": "Our code makes the assignments, by each bond's share of the potential energy and the bends' kinetic energies. Shares are rough for bends, and for bonds in a ring or a bridge, so a name with a share under half is unsure too. “On” lists a group's bonded neighbours, and a dash says nothing of a bond's order. Symmetric and antisymmetric compare a bridge's bonds to like atoms, and otherwise the like bonds of the atom that is named first. A force constant is the Cartesian one between the bond's two atoms, along the bond, and not a valence one.", "intensities": "An intensity is the usual double-harmonic one, per mole of cells, for only the named directions of the field. The normal one is from the slope of the whole cell's dipole, so it includes the slab's screening, and is that for a field in the vacuum. That slope is found from the forces in fields of ±0.1 V/Å. The in-plane one sums both directions, from PBEsol's Born charges by perturbation theory, with no dipole correction. These are rough on so few k-points, and what their sum misses zero by is taken off the slab's own heavy atoms. ", "anharmonicity": "“With anharmonicity” is an estimate for stretches of H, which takes each bond as a Morse oscillator whose exponent is from DFT's forces at ±0.06 Å, with one exponent for all of a carbon's H. It's rough for hydrogen-bonded groups."}, "known_errors": ["Against 31 measured bands of groups on semiconductors, r²SCAN+rVV10's wavenumbers (with anharmonicity for stretches of H, and otherwise harmonic) are a median 0.6% off, or 12 cm⁻¹, with 12 too high. 30 are within 6%, and the worst is 7% off. Of 23 differences of 20 cm⁻¹ or more between like bands, 23 have the right sign, and their median error is 30%. That passed our marks, which were a median of 2.5%, nine in ten within 6%, four signs in five, and differences to 50%.", "Intensities weren't checked on surfaces. In 21 measured bands of 8 small gases, r²SCAN+rVV10's are a median 18% off, and lie between 0.7 and 1.6 times the measured ones, which are themselves unsure by 10 to 20%.", "On 10 structures, letting one more shell of atoms move moved the bands above 1200 cm⁻¹ by a median of under 0.1% (at most 0.9%), and moved or split the lower ones by a median 0.7% (at most 7.4%). The former's intensities of over 10 km/mol changed by a median of under 1% (at most 87%).", "On 10 structures, a cutoff of 800 eV with finer grids (or on a metal a finer k-mesh and semicore shells) moved the bands above 1200 cm⁻¹ by a median 0.4% (at most 0.9%), and moved or split the lower ones by a median 0.2% (at most 2.1%). The former's intensities of over 10 km/mol changed by a median 3% (at most 25%).", "Wavenumbers are unscaled, and are for this one structure at rest, with its periodic images moving in phase. Overtones, Fermi resonances, line widths, temperature, other conformers and sites, and coupling to groups that are held are all left out."], "after_the_step": {"moving_atoms": "Si₂PH₃", "modes_given": "9 of 18", "bands": [{"assignment": "antisymmetric P–H stretch of PH₂ on Si", "at": "P112", "modes": 1, "harmonic_per_cm": {"r²SCAN+rVV10": 2360, "rev-vdW-DF2": 2269, "PBEsol": 2286}, "with_anharmonicity_per_cm": 2268, "harmonic_with_D_per_cm": 1697, "normal_intensity_km_per_mol": {"r²SCAN+rVV10": 0.0, "rev-vdW-DF2": 0.0, "PBEsol": 0.0}, "in_plane_intensity_km_per_mol": {"PBEsol": 38}, "bond_Å": {"r²SCAN+rVV10": 1.424, "rev-vdW-DF2": 1.437, "PBEsol": 1.438}, "force_constant_eV_per_Å2": 19.4}, {"assignment": "symmetric P–H stretch of PH₂ on Si", "at": "P112", "modes": 1, "harmonic_per_cm": {"r²SCAN+rVV10": 2350, "rev-vdW-DF2": 2258, "PBEsol": 2272}, "with_anharmonicity_per_cm": 2258, "harmonic_with_D_per_cm": 1685, "normal_intensity_km_per_mol": {"r²SCAN+rVV10": 3.9, "rev-vdW-DF2": 3.9, "PBEsol": 3.6}, "in_plane_intensity_km_per_mol": {"PBEsol": 33}, "bond_Å": {"r²SCAN+rVV10": 1.424, "rev-vdW-DF2": 1.437, "PBEsol": 1.438}, "force_constant_eV_per_Å2": 19.4}, {"assignment": "Si–H stretch of SiH on four Si", "at": "Si110", "modes": 1, "harmonic_per_cm": {"r²SCAN+rVV10": 2127, "rev-vdW-DF2": 2049, "PBEsol": 2061}, "with_anharmonicity_per_cm": 2044, "harmonic_with_D_per_cm": 1532, "normal_intensity_km_per_mol": {"r²SCAN+rVV10": 48, "rev-vdW-DF2": 49, "PBEsol": 42}, "in_plane_intensity_km_per_mol": {"PBEsol": 0.5}, "bond_Å": {"r²SCAN+rVV10": 1.496, "rev-vdW-DF2": 1.509, "PBEsol": 1.511}, "force_constant_eV_per_Å2": 16.0}, {"assignment": "scissor of PH₂ on Si", "at": "P112", "modes": 1, "harmonic_per_cm": {"r²SCAN+rVV10": 1069, "rev-vdW-DF2": 1039, "PBEsol": 1015}, "harmonic_with_D_per_cm": 768, "normal_intensity_km_per_mol": {"r²SCAN+rVV10": 1.6, "rev-vdW-DF2": 1.3, "PBEsol": 1.0}, "in_plane_intensity_km_per_mol": {"PBEsol": 34}}, {"assignment": "rock of PH₂ on Si", "at": "P112", "modes": 1, "harmonic_per_cm": {"r²SCAN+rVV10": 691, "rev-vdW-DF2": 666, "PBEsol": 656}, "harmonic_with_D_per_cm": 511, "normal_intensity_km_per_mol": {"r²SCAN+rVV10": 0.0, "rev-vdW-DF2": 0.0, "PBEsol": 0.0}, "in_plane_intensity_km_per_mol": {"PBEsol": 83}}, {"assignment": "wag of PH₂ on Si", "at": "P112", "modes": 1, "harmonic_per_cm": {"r²SCAN+rVV10": 638, "rev-vdW-DF2": 621, "PBEsol": 603}, "harmonic_with_D_per_cm": 493, "normal_intensity_km_per_mol": {"r²SCAN+rVV10": 0.0, "rev-vdW-DF2": 0.1, "PBEsol": 0.0}, "in_plane_intensity_km_per_mol": {"PBEsol": 25}}, {"assignment": "bend of SiH on four Si", "at": "Si110", "modes": 2, "harmonic_per_cm": {"r²SCAN+rVV10": 574, "rev-vdW-DF2": 542, "PBEsol": 539}, "harmonic_with_D_per_cm": 421, "normal_intensity_km_per_mol": {"r²SCAN+rVV10": 0.0, "rev-vdW-DF2": 0.0, "PBEsol": 0.0}, "in_plane_intensity_km_per_mol": {"PBEsol": 630}}, {"assignment": "Si–P stretch of PH₂ on Si", "at": "P112", "mixed_with": "motion of the slab's own bonds (16%)", "modes": 1, "harmonic_per_cm": {"r²SCAN+rVV10": 461, "rev-vdW-DF2": 442, "PBEsol": 453}, "harmonic_with_D_per_cm": 448, "normal_intensity_km_per_mol": {"r²SCAN+rVV10": 1.2, "rev-vdW-DF2": 1.1, "PBEsol": 1.1}, "in_plane_intensity_km_per_mol": {"PBEsol": 0.0}, "bond_Å": {"r²SCAN+rVV10": 2.269, "rev-vdW-DF2": 2.286, "PBEsol": 2.271}, "force_constant_eV_per_Å2": 9.3}], "agreement": "rev-vdW-DF2's wavenumbers lie a mean 3.8% below r²SCAN+rVV10's, and it agrees on the order of 5 of 5 pairs of bands 20 to 200 cm⁻¹ apart. PBEsol's wavenumbers lie a mean 4.1% below r²SCAN+rVV10's, and it agrees on the order of 5 of 5 pairs of bands 20 to 200 cm⁻¹ apart.", "positions_Å": "Si3 5.55 1.92 16.51; Si110 9.98 1.92 17.81; P112 5.71 1.92 18.78; H113 9.97 1.92 19.31; H114 4.76 0.88 18.96; H115 4.75 2.95 18.96"}, "difference_spectrum": {"about": "r²SCAN+rVV10's harmonic spectrum of the moving groups alone, after the step less before, for a field along the normal, with Gaussian lines 20 cm⁻¹ wide at half height. These are its largest peaks above 950 cm⁻¹ that come from the bands given, each as the km/mol of one line of the same height. A band that only shifts makes a loss beside a gain, though one of the two can be too low or too weak to be listed. Gases aren't included. Nor are any groups that were held, whose intensities can change by as much or more, as an adsorbate screens or turns them.", "peaks": [{"per_cm": 2350, "gain": 3.9, "mostly": "symmetric P–H stretch of PH₂ on Si"}, {"per_cm": 2127, "gain": 48, "mostly": "Si–H stretch of SiH on four Si"}, {"per_cm": 1069, "gain": 1.6, "mostly": "scissor of PH₂ on Si"}]}, "notes": ["No bands were calculated before the step, where the reacting site has only bare atoms."], "run_times": ["r²SCAN+rVV10 relaxation in VASP, after a rough warm-up in PBEsol (115 atoms): 796 s on 32 vCPUs (AMD EPYC).", "r²SCAN+rVV10 force constants and dipole derivatives by finite differences in VASP, after a rough warm-up in PBEsol, 2 runs (115 atoms): 5,153 to 8,095 s each on 32 vCPUs (AMD EPYC).", "r²SCAN+rVV10 forces in two fields along the normal in VASP, after a rough warm-up in PBEsol (115 atoms): 1,367 s on 32 vCPUs (AMD EPYC).", "rev-vdW-DF2 relaxation in VASP, after a rough warm-up in PBEsol (115 atoms): 1,364 s on 16 vCPUs (Intel Xeon).", "rev-vdW-DF2 force constants and dipole derivatives by finite differences in VASP, after a rough warm-up in PBEsol (115 atoms): 9,581 s on 16 vCPUs (AMD EPYC).", "rev-vdW-DF2 forces in two fields along the normal in VASP, after a rough warm-up in PBEsol (115 atoms): 1,344 s on 16 vCPUs (AMD EPYC).", "PBEsol relaxation in VASP, after a rough warm-up in PBEsol (115 atoms): 822 s on 16 vCPUs (AMD EPYC).", "PBEsol force constants and dipole derivatives by finite differences in VASP, after a rough warm-up in PBEsol (115 atoms): 6,610 s on 16 vCPUs (AMD EPYC).", "PBEsol Born charges by perturbation theory in VASP, after a rough warm-up in PBEsol (115 atoms): 2,506 s on 16 vCPUs (AMD EPYC).", "PBEsol forces in two fields along the normal in VASP, after a rough warm-up in PBEsol (115 atoms): 615 s on 16 vCPUs (AMD EPYC)."]}